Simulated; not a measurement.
{"fragment": "SiH3", "formula": "SiH3", "covered_by": "hfac*, 2 in the cell, or 1.3 a nm²", "abbreviations": {"hfac": "hexafluoroacetylacetonate, C5HO2F6"}, "face": "Ru(0001)", "about": "Part of a network of reactions for the thermal atomic layer deposition of Ru on itself. The slab was cut from the crystal at rev-vdW-DF2's lattice (a = 2.711, c = 4.276 Å), and is 6.4 Å thick, with its lowest 50% of atoms held. In rev-vdW-DF2's tests of this slab with Cl, CO and an adatom, a finer k-mesh than the energies' moved an energy of adsorption by up to 0.01 eV (0.5%), a wider cell (where the site was the same) by 0.01 eV (0.6%), and more held layers by 0.07 eV (3.3%), where the percentages are of those energies' mean size.", "method": "Plane-wave PAW DFT in our DFT code. rev-vdW-DF2 made the structures and vibrations, from starts that learned potentials proposed, and r²SCAN+rVV10, optB88-vdW and RPBE are single points on those structures. optB88-vdW is close kin to rev-vdW-DF2, so their agreement shows little. RPBE has no dispersion, so it binds large fragments too weakly, to the slab and to each other. A star marks what is adsorbed. Energies are electronic, with no zero-point energy unless they say so. PET-MAD ran with D3 dispersion. The slab is Ru100, with its lowest 50 atoms held, in a cell of 1.59 nm² by 25 Å, with a dipole correction. Its k-mesh is 2×2 shifted for structures and 3×3 shifted for energies, which are extrapolated from a Gaussian smearing of 0.2 eV. Each energy had a search for lower electronic states. rev-vdW-DF2's also tested for a magnet, and the other methods have spin only where it found one. In a bond or a structure the slab's atoms are marked (s) and the layer's (l), and z is from the slab's highest atom under the layer alone. Atoms count as bonded within 1.22 times the sum of their covalent radii plus 0.1 Å, and hollows of different stacking aren't told apart. Wavenumbers are with the slab held still, so by the reduced mass the stretch of a bond to one of its atoms is too low, by up to about half where that atom is much the lighter. The layer is held still too, so the stretch of a heavy atom's bond to one of its light atoms can be several times too low. The layer's copies are spectators, and whatever the equation names is added to them. Every structure has that same count, which stay whole on the slab but are arranged anew, and its energy is taken against the layer alone, as its own search arranged it, which needn't be the lowest way. What is added can squeeze the spectators into the rest of a small cell, which can cost more than on a wide face at this coverage. Only a metal atom that is added, bare or in a complex, may bond to spectators, and not if one of its ligands is their like. Any other bond to one counts as another species, and so as another step. Whether such a layer would form, or last at a process's temperature, isn't tested here.", "the_layer_alone_in_rev-vdW-DF2": {"copies_by_their_bonds": {"C to 1 Ru (×2); C to 2 Ru; O to 2 Ru (×2)": 2}}, "known_errors": ["Against 9 binding energies of H, O and small molecules on Ru, Rh and Ir, derived from measurements, the mean absolute error was 0.33 eV (29% of the mean size) in rev-vdW-DF2, 0.49 (43%) in r²SCAN+rVV10, 0.33 (29%) in optB88-vdW and 0.29 (25%) in RPBE. In rev-vdW-DF2, all of them were too strong. RPBE's error is mostly that of NH₃ and two alkanes, which it binds too weakly or not at all. In rev-vdW-DF2, 7 differences between them of over 0.2 eV (0.61 on average) were 25% off, and 100% had the right sign. So rev-vdW-DF2 missed our pass mark (0.2 eV and 25%, with differences under 50% off and 85% right in sign). Trends between faces are barely tested. No measured case had a halogen, a precursor or a large ligand, or was on Mo or a compound.", "That check is of clean faces. Among spectators only two values were checked, water's binding among O on Ru and CO's barrier to burning among O on Rh (with 0.44 of a layer, against the measured 0.5), and the mean absolute error was 0.18 eV (20% of the mean size) in rev-vdW-DF2, 0.33 (37%) in r²SCAN+rVV10, 0.18 (21%) in optB88-vdW and 0.27 (30%) in RPBE. These are too few for a pass.", "A lower arrangement may exist. A fragment that is no step's reactant has seldom had such a start.", "Of 161 random states and tops on covered faces, a search twice as long from another seed found one lower by over 0.1 eV for 29 (18%), by 1.12 eV at most, and only a higher one for 25. It found one for 1 of the 2 that had none.", "In 14 random cases with no spin in the narrower cells, VASP's r²SCAN+rVV10 gave the saddles' heights over their two ends within 0.008 eV of this program's on average (1.0% of their mean size), and 0.04 eV at worst."], "search": "The learned potential PET-MAD relaxed 73 starts, and then 32 changes to the lowest. Some were set aside, as it broke up (7 starts); a spectator broke up (2 starts). Another learned potential relaxed the lowest again. DFT relaxed 4 of the proposed structures.", "reaction": "SiH4(g) → SiH3* + 0.5 H2(g)", "its_energy_eV": {"covered": {"rev-vdW-DF2": -2.62, "r²SCAN+rVV10": -3.0, "optB88-vdW": -2.41, "RPBE": -1.92, "range": "1.08 eV, 43% of their mean size (0.59 eV without RPBE)", "signs": "agree"}, "clean": {"rev-vdW-DF2": -2.6, "r²SCAN+rVV10": -2.98, "optB88-vdW": -2.37, "RPBE": -1.96}}, "rise_from_the_clean_face_eV": {"rev-vdW-DF2": -0.02, "r²SCAN+rVV10": -0.02, "optB88-vdW": -0.04, "RPBE": 0.03, "range": "0.07 eV, of values near zero (0.02 eV without RPBE)", "signs": "too near zero to tell"}, "in_rev-vdW-DF2": {"bonded": "Si to 3 Ru; H to 1 Ru (×2)", "bonded_on_the_clean_face": "Si to 3 Ru; H to 1 Ru (×2)", "bonds_to_the_slab_Å": {"Si1–Ru(s)": [2.35, 2.39, 2.39], "H3–Ru(s)": [1.69], "H4–Ru(s)": [1.69]}, "own_bonds_Å": {"Si1–H2": 1.49, "Si1–H3": 1.84, "Si1–H4": 1.88}, "bader_charge_e": 0.27, "bader_charges_e": {"Si1": 1.45, "H2": -0.6, "H3": -0.29, "H4": -0.28}, "work_function_eV": {"the_layer_alone": 5.59, "with_it": 5.48}, "wavenumbers_cm-1": "199 205 338 379 405 469 524 675 745 1729 1738 2143", "to_the_nearest_spectators_Å": ["H3–F(l) 2.56", "H3–F(l) 3.46"], "structure_Å": "Si1 0.00 0.00 1.68; H2 0.02 -0.01 3.17; H3 -1.66 -0.79 1.63; H4 -0.20 1.86 1.64; Ru(s) 1.39 -0.78 -0.06; Ru(s) -0.05 1.67 -0.03; Ru(s) -1.47 -0.76 -0.05; F(l) -3.73 0.18 2.77; F(l) -3.20 -3.74 2.61"}, "notes": ["Some of the clean face's values are from a cell of another width."], "run_times": ["a search for a fragment's layers with the learned potential PET-MAD (212 atoms): 6,185 s on 16 vCPUs (AMD EPYC).", "anneals by molecular dynamics, and relaxations with a learned potential, and not DFT (128 atoms): 89 s on one shared H100.", "relaxations with a learned potential, and not DFT, 2 runs (128 to 132 atoms): 1 to 2 s each on one shared H100.", "rev-vdW-DF2 relaxation of a slab in our DFT code, 8 runs (128 to 132 atoms): 179 to 635 s each on 16 vCPUs (AMD EPYC, Intel Xeon).", "a run of our DFT code that needed more memory, 2 runs (128 to 132 atoms): 363 to 794 s each on 16 vCPUs (AMD EPYC).", "rev-vdW-DF2 single point on a slab in our DFT code, with a search for lower electronic states, 2 runs (128 to 132 atoms): 447 to 503 s each on 32 vCPUs (AMD EPYC).", "a search for a fragment's poses with the learned potential PET-MAD (104 atoms): 144 s on 16 vCPUs (Intel Xeon).", "a search for a fragment's poses among spectators with the learned potential PET-MAD (132 atoms): 447 s on 16 vCPUs (AMD EPYC).", "rev-vdW-DF2 single point on a slab in our DFT code, with a search for lower electronic states, 2 runs (128 atoms): 69 to 893 s each on 16 vCPUs (AMD EPYC).", "r²SCAN+rVV10 single point on a slab in our DFT code, with a search for lower electronic states, 2 runs (128 to 132 atoms): 471 to 574 s each on 16 vCPUs (AMD EPYC, Intel Xeon).", "optB88-vdW single point on a slab in our DFT code, with a search for lower electronic states, 2 runs (128 to 132 atoms): 121 to 141 s each on 16 vCPUs (AMD EPYC).", "RPBE single point on a slab in our DFT code, with a search for lower electronic states, 2 runs (128 to 132 atoms): 119 to 130 s each on 16 vCPUs (AMD EPYC).", "rev-vdW-DF2 force constants of an adsorbate by finite differences in our DFT code (132 atoms): 1,185 s on 16 vCPUs (Intel Xeon)."]}